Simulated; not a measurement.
{"formula": "CoNi", "space_group": "Pmmn", "property": "electric field gradients and quadrupole couplings", "method": {"name": "r²SCAN", "program": "our DFT code", "known_error": "In our tests on 74 crystals, none a known magnet or with a U, 83 quadrupole couplings lay typically 10% from the measured ones, but small ones can be far off, and in four salts with nearly degenerate d orbitals Fe's Mössbauer splittings were mostly 1.6 to 3 times too large."}, "notes": ["The gradients are for atoms at rest. Vzz is the tensor's principal value of largest size. A coupling is the size of eQVzz/h, for the isotope's tabulated quadrupole moment Q (Stone, IAEA, INDC(NDS)-0833, 2021). A site's number counts its element's sites in the structure's order.", "The gradients are those of the magnetic state, whose order, uneven filling of the orbitals or slight distortion can give a site a gradient or an asymmetry that the structure's symmetry forbids. Where it makes a site's atoms differ, the largest is given. An NQR line leaves out the hyperfine field of that order, which would split it.", "The remaining notes are on the crystal's structure and ground state.", "r²SCAN puts the magnetic metals Cr, Fe and Co too low in energy beside many of their compounds, so one that has been made can seem unstable, most of all where that element is among its competing phases.", "r²SCAN can give a metal moments that are too large, or that the real one lacks, and can choose the wrong order."], "caution": "Some of these results are doubtful; see the notes after them.", "values": {"sites": {"Co1": {"Vzz_1e21_V_per_m2": -1.24, "asymmetry": 0.9, "Vzz_axis": "along c", "isotope": "59Co", "quadrupole_coupling_size_MHz": 12.6, "highest_NQR_line_MHz": 2.47}, "Co2": {"Vzz_1e21_V_per_m2": 1.65, "asymmetry": 0.8, "Vzz_axis": "at 84° to its shortest bond (to Co)", "isotope": "59Co", "quadrupole_coupling_size_MHz": 16.8, "highest_NQR_line_MHz": 3.35}, "Ni1": {"Vzz_1e21_V_per_m2": -0.39, "asymmetry": 0.63, "isotope": "61Ni", "quadrupole_coupling_size_MHz": 1.52, "highest_NQR_line_MHz": 0.812}, "Ni2": {"Vzz_1e21_V_per_m2": -0.38, "asymmetry": 0.41, "isotope": "61Ni", "quadrupole_coupling_size_MHz": 1.47, "highest_NQR_line_MHz": 0.756}}}, "structure": {"origin_choice": 2, "cell": {"a": 4.008, "b": 7.489, "c": 4.233}, "sites": [["Co", "2a", 0.25, 0.25, 0.0762], ["Co", "4e", 0.25, 0.081, 0.5758], ["Ni", "2b", 0.25, 0.75, 0.5795], ["Ni", "4e", 0.25, 0.583, 0.0759]], "relaxed_in": "r²SCAN", "starting_structure": "a calculated one from the Alexandria database"}, "ground_state": {"method": "r²SCAN", "program": "our DFT code", "energy_above_hull_meV_per_atom": 13, "magnetic_order": "ferromagnetic"}, "notes_on_the_results": {"notes": ["By Löwdin's projections, Co1's d orbitals hold 7.72 electrons, and dxy + dx²−y² − (dxz + dyz)/2 − dz² is −0.05, with z along the axis of Vzz; Co2's d orbitals hold 7.74 electrons, and dxy + dx²−y² − (dxz + dyz)/2 − dz² is +0.05, with z along the axis of Vzz. These counts move charge from anions to cations, so they compare only between sites with like neighbours, and to about 0.03 electron. A positive imbalance makes Vzz more positive, but uneven p orbitals, which aren't counted, often outweigh it.", "The gradient at Ni1 and Ni2 is less sure than the known error says. In our repeats of gradients over 0.3 × 10²¹ V/m² that passed our other checks, our DFT code's and VASP's sizes differed by over a quarter at 17 of 48 sites of Ni and 12 of 44 of Ir, against 4% of all others.", "At Ni1 and Ni2, a coarser mesh of k-points may change the gradient by up to a quarter, or by 0.04 × 10²¹ V/m² where it is small.", "Where the asymmetry is near 1, Vzz's sign and axis say little.", "The remaining notes are on the crystal's structure and ground state.", "The crystal lies 13 meV per atom above another structure of this formula, one from our own calculations in space group Pmma."]}, "run_times": {"this_property": ["Our DFT code, r²SCAN single point with electric field gradients, 2 runs (12 atoms, spin-polarised): 49 s (720 k-points) and 73 s (1,452 k-points) on 16 vCPUs (AMD EPYC).", "Our DFT code, r²SCAN single point (12 atoms, 720 k-points, spin-polarised): 47 s on 16 vCPUs (AMD EPYC).", "Together these used 45 vCPU-minutes."]}}